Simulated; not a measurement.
{"formula": "CeCu2Al3", "space_group": "P6/mmm", "property": "magnetic ground state among collinear orders", "method": {"name": "r²SCAN", "program": "dft", "known_error": "On compounds of Ce, Yb and the actinides in our tests, it told rightly whether a magnet has a net moment or is an antiferromagnet in 29 of 41, and gave moments to 30 of 43 that have no magnetic order. Its competing phases and elements may have used any of our builds. Put on one zero, their energies agreed within 0.13 meV per atom in nine of ten, but about one magnetic run in fifty ended in another state."}, "notes": ["The moments are spins alone, and a site's is that within a sphere whose radius is about 0.4 of its atom's shortest bond.", "The polarisation is averaged over about 0.1 eV.", "r²SCAN leaves the 4f electron of trivalent Ce at the Fermi level, which can make an insulator a metal. A partly filled 4f shell has several states in r²SCAN, and a calculation can end in one that is up to 0.1 eV per atom above the lowest.", "r²SCAN can give a metal moments that are too large, or that the real one lacks, and can choose the wrong order.", "The moment on Ce is the spin alone, without the orbital moment, which opposes the spin and is usually larger."], "caution": "Some of these results are doubtful; see the notes after them.", "structure": {"cell": {"a": 5.403, "c": 4.076}, "sites": [["Ce", "1a", 0, 0, 0], ["Cu", "2c", "1/3", "2/3", 0], ["Al", "3g", 0.5, 0, 0.5]], "relaxed_in": "r²SCAN", "starting_structure": "a calculated one from the Open Quantum Materials Database"}, "values": {"magnetic_order": "ferromagnetic", "kind_of_order_is_decided_in_this_method": false, "net_moment_μB_per_formula_unit": 1.02, "magnetisation_T": 0.12, "site_moments_μB": {"Ce": 0.92}, "spin_polarisation_at_fermi_level_percent": 27, "list_of_orders_from_another_structure_or_filling": [{"order": "spins opposed in half of the Ce–Ce pairs at 4.07 Å and 1/3 at 5.39 Å", "energy_meV_per_magnetic_atom": -50}, {"order": "spins opposed in none of the Ce–Ce pairs at 4.07 Å and 2/3 at 5.39 Å", "energy_meV_per_magnetic_atom": -2.6}, {"order": "parallel spins", "energy_meV_per_magnetic_atom": 0}, {"order": "spins opposed in all of the Ce–Ce pairs at 4.07 Å and none at 5.39 Å", "energy_meV_per_magnetic_atom": 3.6}]}, "ground_state": {"method": "r²SCAN", "program": "dft", "energy_above_hull_meV_per_atom": 0}, "notes_on_the_results": {"notes": ["By their coarse meshes of k-points, the list's energies can be several meV off.", "The magnetic order is undecided, since the lowest states are too close to rank with confidence. One of them has opposed spins and no net moment, and the values are for another.", "This is the lowest state found from six collinear starts. The list's distances and energies, per Ce, are from rougher runs with fewer k-points, on the structure to which parallel spins first relaxed. With the two compared states relaxed and with the full k-points, the best other state lies 2.7 meV per Ce higher. The list leaves out further states, from +62 up.", "Parallel spins gain 54 meV per Ce by a distortion that changes the crystal's symmetry, to which an opposed order led, and the comparison allows for that. Much of that gain may come from another filling of the f orbitals, and not from the atoms' moves.", "The list is from before parallel spins gained 54 meV per Ce, so its differences hold much of that gain, and aren't couplings of the spins."]}}